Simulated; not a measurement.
{"formula": "Ti6NbGa5", "space_group": "Immm", "property": "Bader charges", "method": {"name": "r²SCAN, with Bader's analysis of the density", "program": "our DFT code", "known_error": "In our tests on over 100 crystals, our DFT code's and VASP's mean charges of an element differed by 0.01 e in the median, and by about 0.3 e at most, in perchlorates, where our DFT code's match a calculation with all the electrons."}, "notes": ["Sites are numbered by element in the order of the structure's list, and are given only where an element's atoms differ by 0.05 e or more.", "A Bader charge is not an oxidation state: in a salt it's usually smaller, and in an alloy it also counts how the atoms share the space.", "Our own script averages the atoms' charges, and gives any maximum of the density on a bond between two like atoms of a non-metal or metalloid to those atoms.", "Electrons between the atoms, as in an electride, count as an atom's unless the density has a maximum there."], "caution": "The crystal's structure or ground state is in some doubt; see the notes after the results.", "values": {"mean_charges_e": {"Ti": 1.03, "Nb": -0.37, "Ga": -1.16}, "charges_of_unlike_sites_e": {"Ga1": -1.08, "Ga2": -1.11, "Ga3": -1.24}, "mean_basin_volumes_Å3": {"Ti": 11.8, "Nb": 19.9, "Ga": 19.9}}, "structure": {"cell": {"a": 4.538, "b": 6.088, "c": 13.779}, "sites": [["Ti", "4g", 0, 0.2634, 0], ["Ti", "8l", 0, 0.2469, 0.3286], ["Nb", "2b", 0, 0.5, 0.5], ["Ga", "2c", 0.5, 0.5, 0], ["Ga", "4i", 0, 0, 0.1521], ["Ga", "4j", 0.5, 0, 0.3331]], "relaxed_in": "r²SCAN", "starting_structure": "a calculated one from the Alexandria database"}, "ground_state": {"method": "r²SCAN", "program": "our DFT code", "energy_above_hull_meV_per_atom": 61, "magnetic_order": "ferromagnetic", "kind_of_order_is_decided_in_this_method": false}, "notes_on_the_results": {"notes": ["The remaining notes are on the crystal's structure and ground state.", "The magnetic order is undecided, since the lowest states are too close to rank with confidence. DFT often gives a metal weak moments that the real one lacks, so this one's may not be real."]}, "run_times": {"this_property": ["Our DFT code, r²SCAN single point with Bader charges (12 atoms, 480 k-points, spin-polarised): 42 s on 16 vCPUs (AMD EPYC)."]}}